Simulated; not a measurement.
{"formula": "Ca2InAlSe5", "space_group": "Cmc2_1", "property": "electric field gradients and quadrupole couplings", "method": {"name": "r²SCAN+rVV10", "program": "dft", "known_error": "In our tests on 74 crystals, 83 quadrupole couplings of various elements lay typically 10% from the measured ones, and within 25% four times in five, though small ones can be far off."}, "notes": ["The gradients are for atoms at rest. Vzz is the tensor's principal value of largest size. A coupling is the size of eQVzz/h, for the isotope's tabulated quadrupole moment Q (Stone, IAEA, INDC(NDS)-0833, 2021). A site's number counts its element's sites in the structure's order.", "Spin–orbit coupling is left out, which can move the gradients at and beside In. In our tests it moved some heavy elements' by next to nothing, and Bi's in Bi₂Se₃ by over half.", "The remaining notes are on the crystal's structure and ground state.", "The gap in r²SCAN+rVV10 is typically 20 to 30% too narrow, by our tests."], "caution": "Some of these results are doubtful; see the notes after them.", "values": {"sites": {"Ca1": {"Vzz_1e21_V_per_m2": 1.47, "asymmetry": 0.98, "isotope": "43Ca", "quadrupole_coupling_size_MHz": 1.45, "highest_NQR_line_MHz": 0.279}, "Ca2": {"Vzz_1e21_V_per_m2": -1.46, "asymmetry": 0.38, "isotope": "43Ca", "quadrupole_coupling_size_MHz": 1.44, "highest_NQR_line_MHz": 0.304}, "In": {"Vzz_1e21_V_per_m2": 2.6, "asymmetry": 0.02, "isotope": "115In", "quadrupole_coupling_size_MHz": 48.6, "highest_NQR_line_MHz": 8.1}, "Al": {"Vzz_1e21_V_per_m2": -1.25, "asymmetry": 0.63, "Vzz_axis": "towards a neighbouring Se", "isotope": "27Al", "quadrupole_coupling_size_MHz": 4.44, "highest_NQR_line_MHz": 1.25}, "Se1": {"Vzz_1e21_V_per_m2": 11.6, "asymmetry": 0.33}, "Se2": {"Vzz_1e21_V_per_m2": -14.5, "asymmetry": 0.42}, "Se3": {"Vzz_1e21_V_per_m2": 2.61, "asymmetry": 0.5}, "Se4": {"Vzz_1e21_V_per_m2": 14.9, "asymmetry": 0.48}, "Se5": {"Vzz_1e21_V_per_m2": 9.95, "asymmetry": 0.33}}}, "structure": {"cell": {"a": 3.936, "b": 17.817, "c": 12.493}, "sites": [["Ca", "4a", 0, 0.1085, 0], ["Ca", "4a", 0, 0.1259, 0.3525], ["In", "4a", 0, 0.2141, 0.6382], ["Al", "4a", 0, 0.4402, 0.2378], ["Se", "4a", 0, 0.0447, 0.628], ["Se", "4a", 0, 0.2821, 0.9887], ["Se", "4a", 0, 0.3114, 0.2929], ["Se", "4a", 0, 0.3608, 0.6705], ["Se", "4a", 0, 0.5026, 0.4018]], "relaxed_in": "r²SCAN+rVV10", "starting_structure": "a calculated one from the Alexandria database"}, "ground_state": {"method": "r²SCAN+rVV10", "program": "dft", "energy_above_hull_meV_per_atom": 36, "magnetic_order": "none"}, "notes_on_the_results": {"notes": ["By Löwdin's projections, Al's p orbital along the axis of Vzz holds 0.58 electrons, and the two across it 0.57 each on average. These counts move charge from anions to cations, so they compare only between sites with like neighbours, and to about 0.03 electron. In our tests an imbalance of under 0.2 electron followed the gradient poorly.", "Where the asymmetry is near 1, Vzz's sign and axis say little."]}, "run_times": {"this_property": ["r²SCAN+rVV10 single point with electric field gradients (18 atoms, 120 k-points): 20 s on 16 vCPUs (AMD EPYC).", "r²SCAN+rVV10 single point (18 atoms, 120 k-points): 32 s on 16 vCPUs (AMD EPYC).", "Together these used 14 vCPU-minutes."]}}